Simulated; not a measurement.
{"formula": "CdGeAs2", "space_group": "I-42d", "property": "phonon-limited carrier mobility", "of": {"carriers": "holes"}, "method": {"name": "An attempt at the Boltzmann equation with all phonons and electron–phonon matrix elements in PBEsol at the structure given", "program": "ABINIT 10.8.3"}, "caution": "Some of these results are doubtful; see the notes after them.", "structure": {"cell": {"a": 5.956, "c": 11.243}, "sites": [["Cd", "4a", 0, 0, 0], ["Ge", "4b", 0, 0, 0.5], ["As", "8d", 0.2784, 0.25, 0.125]], "relaxed_in": "r²SCAN+rVV10", "starting_structure": "a calculated one from the Materials Project"}, "values": {"drift_mobility_300K_cm2_per_V_s": null}, "ground_state": {"method": "r²SCAN+rVV10", "program": "our DFT code", "energy_above_hull_meV_per_atom": 0, "magnetic_order": "none"}, "notes_on_the_results": {"notes": ["No value is given, since we calculate the scattering in PBEsol, in which this crystal's valence and conduction bands overlap or lie under 0.1 eV apart, or else meet once spin–orbit coupling is added.", "The remaining notes are on the crystal's structure and ground state.", "In r²SCAN+rVV10, a gap as narrow as this crystal's is often half the real one, or less."], "on_the_method": {"known_error": "It leaves out defects, dopants, polarons and two-phonon scattering, and our tests, in which ten mobilities came out 0.7 to 3.2 times those measured, had no run that failed a check, as this one did."}}, "run_times": {"this_property": ["ABINIT, PBEsol search for band valleys with its ground state (8 atoms): 4.8 min on 32 vCPUs (Intel Xeon)."]}}